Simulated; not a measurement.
{"formula": "LaYGaGe", "space_group": "Amm2", "property": "plasma frequency and Fermi velocity", "method": {"name": "r²SCAN", "program": "The DFT code and BoltzTraP2 26.3.1", "known_error": "In our tests on 28 metals, its plasma frequencies missed the measured ones by 13% in the median and were mostly too high, most of all in the magnets Fe and FeSn, at 1.7 and 2.6 times the measured."}, "notes": ["BoltzTraP2 interpolated the bands from 189 irreducible k-points. The sums over the Fermi surface are at 300 K, without spin–orbit coupling. The plasma frequency is Drude's, unscreened. All electrons are taken to have one mean free path λ, which isn't calculated. Correlations that make electrons heavier are left out.", "These are the figures of the magnetic order that is given, and can change much with that order."], "values": {"plasma_frequency_eV": 2.38, "rms_fermi_velocity_1e5_m_per_s": 3.53, "resistivity_times_mean_free_path_1e-16_ohm_m2": 33.4, "lowest_plasma_frequency_eV": 1.13, "highest_plasma_frequency_eV": 3.75, "resistivity_times_mean_free_path_along_best_axis_1e-16_ohm_m2": 14.2, "resistivity_times_mean_free_path_along_worst_axis_1e-16_ohm_m2": 111}, "structure": {"cell": {"a": 4.086, "b": 4.438, "c": 11.239}, "sites": [["La", "2a", 0, 0, 0], ["Y", "2b", 0.5, 0, 0.2814], ["Ga", "2b", 0.5, 0, 0.5741], ["Ge", "2a", 0, 0, 0.7195]], "relaxed_in": "r²SCAN", "starting_structure": "a calculated one from the Alexandria database"}, "ground_state": {"method": "r²SCAN", "program": "dft", "energy_above_hull_meV_per_atom": 54, "magnetic_order": "antiferromagnetic"}, "notes_on_the_results": {"notes": ["The plasma frequency is 3.75 eV along a, 1.26 along b and 1.13 along c, with a root mean square of 2.38. On their own k-mesh, these sums have 0.44 states per eV and atom at the Fermi level.", "The resistivity times λ is 14.2 × 10⁻¹⁶ Ω m² along a, 98.6 along b and 111 along c, with a harmonic mean of 33.4.", "The remaining notes are on the crystal's structure and ground state.", "Each spin is spread over several atoms or lies between them. The spin density's absolute value adds up to 0.82 μB per formula unit, and the moments within atomic spheres, without their signs, to 0.29. The state that counts as parallel spins has a net moment of 0.68 μB per formula unit. DFT often gives a metal weak moments that the real one lacks, so this one's may not be real."]}, "run_times": {"this_property": ["r²SCAN single point with band energies, 3 runs (8 atoms, 1,024 k-points, spin-polarised): from 4.3 min (bands at 72 k-points) to 5.9 min (bands at 320 k-points) on 4 vCPUs (Intel Xeon), summing to 15 min.", "BoltzTraP2, band interpolation and Boltzmann transport, 2 runs (8 atoms, 12 bands): 8 s (72 irreducible k-points) and 8 s (189 irreducible k-points) on 4 vCPUs (AMD EPYC).", "Together these used 60 vCPU-minutes."]}}